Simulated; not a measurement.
{"formula": "LaSc3Ag2", "space_group": "P4/mmm", "property": "Bader charges", "method": {"name": "r²SCAN, with Bader's analysis of the density", "program": "our DFT code", "known_error": "In our tests on over 100 crystals, our DFT code's and VASP's mean charges of an element differed by 0.01 e in the median, and by about 0.3 e at most, in perchlorates, where our DFT code's match a calculation with all the electrons."}, "notes": ["Sites are numbered by element in the order of the structure's list, and are given only where an element's atoms differ by 0.05 e or more.", "A Bader charge is not an oxidation state: in a salt it's usually smaller, and in an alloy it also counts how the atoms share the space.", "Our own script averages the atoms' charges, and gives any maximum of the density on a bond between two like atoms of a non-metal or metalloid to those atoms.", "Electrons between the atoms, as in an electride, count as an atom's unless the density has a maximum there."], "caution": "The crystal's structure or ground state is in some doubt; see the notes after the results.", "values": {"mean_charges_e": {"La": -0.22, "Sc": 1.2, "Ag": -1.68}, "charges_of_unlike_sites_e": {"Sc1": 1.55, "Sc2": 1.02}, "mean_basin_volumes_Å3": {"La": 35.1, "Sc": 15.5, "Ag": 29.6}}, "structure": {"cell": {"a": 3.447, "c": 11.843}, "sites": [["La", "1a", 0, 0, 0], ["Sc", "1d", 0.5, 0.5, 0.5], ["Sc", "2h", 0.5, 0.5, 0.2149], ["Ag", "2g", 0, 0, 0.3556]], "relaxed_in": "r²SCAN", "starting_structure": "a calculated one from the Alexandria database"}, "ground_state": {"method": "r²SCAN", "program": "our DFT code", "energy_above_hull_meV_per_atom": 47, "magnetic_order": "antiferromagnetic"}, "notes_on_the_results": {"notes": ["The remaining notes are on the crystal's structure and ground state.", "Only some starts reach its moments, and DFT often gives such a metal moments that the real one lacks, so this one's may not be real."]}, "run_times": {"this_property": ["Our DFT code, r²SCAN single point with Bader charges (6 atoms, 588 k-points, spin-polarised): 2.5 min on 4 vCPUs (AMD EPYC)."]}}